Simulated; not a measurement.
{"formula": "Ba2Mn(OH)6", "space_group": "P2_1/c", "property": "dielectric response", "method": {"name": "r²SCAN+U (U = 1.7 eV on Mn) finite displacements for the vibrations and the Born charges, by forces and Berry phases, and HSE06 perturbation theory for the electronic permittivity, at 0 K, in its magnetic order", "program": "dft", "known_error": "In our tests of this method on magnetic insulators in which HSE06 gave a value, most of them with a U, the electronic permittivity was typically 5% from the measured one (12 crystals, whose mean errors reached 10%), and the static one typically 7% (15, many measured at room temperature, whose mean errors reached 21%), but no tested crystal was molecular or hydrogen-bonded."}, "notes": ["Perturbation theory here doesn't take r²SCAN with spin, so the electronic permittivity is HSE06's, on the same structure.", "Harmonic stretches of bonds to H lie several per cent above the real ones.", "Any group that turns in the real crystal, and would add to the static permittivity, is held here in one orientation.", "The indices and the reflectance, at normal incidence, hold well below the gap and above the vibrations, and the polarisability is by Clausius and Mossotti's relation. A single permittivity is a mean over directions, and the single index and the reflectance follow from the mean electronic permittivity. The principal indices are listed lowest first, and the birefringence is their spread.", "Tensors have x along a and y in the plane of a and b, and a Born tensor is that of the atom at its site's listed position, with a row for each direction of the field. An element's sites are numbered in the structure's order.", "The listed frequencies are harmonic, at Γ and transverse, with each degenerate set given once. Stability away from Γ wasn't calculated.", "The remaining notes are on the crystal's structure and ground state.", "In our tests on oxides of divalent Mn or Ni, the gap in r²SCAN with a U was mostly too narrow, by up to 1.8 eV.", "r²SCAN+U can choose the wrong magnetic order, or give one to a crystal that really has none."], "structure": {"cell": {"a": 6.031, "b": 6.395, "c": 10.409, "beta": 124.83}, "sites": [["Ba", "4e", 0.27, 0.0619, 0.7467], ["Mn", "2a", 0, 0, 0], ["O", "4e", 0.1671, 0.0198, 0.2493], ["O", "4e", 0.2226, 0.7205, 0.0379], ["O", "4e", 0.3598, 0.2138, 0.0458], ["H", "4e", 0.3175, 0.5733, 0.8154], ["H", "4e", 0.3157, 0.7109, -0.0127], ["H", "4e", 0.284, 0.174, 0.4697]], "relaxed_in": "r²SCAN+U (U = 1.7 eV on Mn)", "starting_structure": "a measured one from the Crystallography Open Database"}, "values": {"static_permittivity": 14.1, "electronic_permittivity": 2.94, "ionic_permittivity": 11.1, "refractive_index": 1.72, "principal_refractive_indices": [1.71, 1.716, 1.719], "birefringence": 0.009, "reflectance_below_the_gap": 0.069, "electronic_polarisability_Å3_per_formula_unit": 15.5, "static_permittivity_tensor": [[15.9, 0, 2.6], [0, 11.5, 0], [2.6, 0, 14.9]], "electronic_permittivity_tensor": [[2.95, 0, 0], [0, 2.93, 0], [0, 0, 2.95]], "born_charges_e": [{"site": "Ba", "mean": 2.65, "tensor": [[2.64, -0.09, -0.01], [-0.1, 2.67, -0.07], [0, -0.05, 2.63]]}, {"site": "Mn", "mean": 2.27, "tensor": [[2.22, -0.05, 0], [-0.06, 2.28, 0], [0.02, 0.01, 2.3]]}, {"site": "O1", "mean": -1.65, "tensor": [[-1.67, -0.12, 0.1], [-0.11, -1.57, -0.05], [0.13, -0.02, -1.72]]}, {"site": "O2", "mean": -1.61, "tensor": [[-1.51, -0.02, -0.14], [-0.03, -1.71, 0.08], [-0.16, 0.03, -1.59]]}, {"site": "O3", "mean": -1.71, "tensor": [[-1.79, -0.13, 0.09], [-0.1, -1.63, -0.1], [0.05, -0.1, -1.7]]}, {"site": "H1", "mean": 0.4, "tensor": [[0.4, 0.1, 0.07], [0.1, 0.42, 0.1], [0.06, 0.1, 0.38]]}, {"site": "H2", "mean": 0.38, "tensor": [[0.48, 0.07, 0], [0.07, 0.31, 0.05], [0.02, 0.06, 0.35]]}, {"site": "H3", "mean": 0.41, "tensor": [[0.34, -0.01, -0.1], [-0.02, 0.37, 0.02], [-0.11, 0.03, 0.51]]}], "infrared_active_frequencies_cm-1": [73, 77, 83, 112, 116, 128, 131, 136, 151, 156, 165, 194, 195, 209, 210, 222, 233, 251, 252, 259, 268, 291, 310, 321, 331, 377, 378, 606, 614, 643, 643, 668, 680, 731, 747, 779, 793, 859, 877, 3648, 3649, 3672, 3673, 3715, 3715], "permittivity_that_each_adds": [0.14, 0.85, 0.22, 0.1, 2.34, 1.87, 0.01, 0.3, 1.32, 1.09, 0.15, 0.05, 0.03, 0.0, 0.07, 0.64, 0.02, 0.52, 0.57, 0.19, 0.01, 0.0, 0.01, 0.01, 0.1, 0.04, 0.12, 0.02, 0.01, 0.06, 0.04, 0.08, 0.03, 0.02, 0.01, 0.06, 0.0, 0.04, 0.0, 0.0, 0.0, 0.0, 0.0, 0.0, 0.0], "other_optical_frequencies_cm-1": [65, 73, 88, 96, 97, 112, 155, 164, 165, 177, 180, 198, 210, 216, 225, 228, 246, 267, 280, 285, 308, 326, 386, 393, 570, 584, 608, 630, 646, 655, 733, 742, 836, 839, 897, 906, 3640, 3642, 3674, 3678, 3713, 3714], "highest_polar_longitudinal_frequency_cm-1": 3724}, "ground_state": {"method": "r²SCAN+U", "program": "dft", "energy_above_hull_meV_per_atom": 0, "magnetic_order": "antiferromagnetic"}, "notes_on_the_results": {"notes": ["Of the 11.1 that the ions add to the mean permittivity, 2.34 comes from the vibration at 116 cm⁻¹ (kinetic energy 37% Mn, 33% O and 29% Ba), 1.87 from that at 128 cm⁻¹ (48% O, 28% Ba and 22% Mn) and 1.32 from that at 151 cm⁻¹ (53% O, 24% Mn and 22% Ba). The lowest vibration that adds 0.1 or more is at 73 cm⁻¹ (82% Ba and 11% Mn), and adds 0.14. The polar vibrations' mean frequency, weighted by what each adds and taken over inverse squares, is 130 cm⁻¹.", "The lowest optical vibration's kinetic energy is 92% Ba, and the highest one's 94% H.", "The structure's symmetry forbids piezoelectricity.", "For comparison, the crystal was relaxed again and calculated wholly in PBEsol, with a U of 3.9 eV on Mn. Its volume there is 3.7% smaller. Its gap on the k-mesh is then 2.82 eV. That gives a mean electronic permittivity of 3.41 and no firm static one, with the lowest vibration at 34 cm⁻¹. That relaxation, and any run in PBEsol with phonons or Berry phases, count in this record's times, but not in its values."]}, "run_times": {"this_property": ["r²SCAN+U finite-difference Γ-point phonons with their ground state (30 atoms, 36 k-points, spin-polarised): 3.5 min on one H100 GPU.", "r²SCAN+U single point with Berry-phase polarisation, 26 runs (30 atoms, 48 k-points, spin-polarised): 75 s to 13 min each on 4 vCPUs, summing to 99 min.", "r²SCAN+U single point with Berry-phase polarisation, 20 runs (30 atoms, 48 k-points, spin-polarised): 46 to 91 s each on 16 vCPUs, summing to 21 min.", "HSE06 single point (30 atoms, 8 k-points, spin-polarised): 23 s on 16 vCPUs (Intel Xeon).", "HSE06 DFPT permittivity and Born charges with their ground state (30 atoms, 8 k-points, spin-polarised): 7.6 min on 16 vCPUs (Intel Xeon).", "PBEsol+U single point (30 atoms, 36 k-points, spin-polarised): 8 s on 16 vCPUs (AMD EPYC).", "PBEsol+U single point (30 atoms, 120 k-points, spin-polarised): 96 s on 4 vCPUs (Intel Xeon Platinum 8488C).", "PBEsol+U relaxation (30 atoms, 36 k-points, spin-polarised, 8 steps): 5 s on one H100 GPU.", "PBEsol+U single point with band energies (30 atoms, 120 k-points, bands at 131 k-points, spin-polarised): 4 s on one H100 GPU.", "PBEsol+U single point with band energies, 2 runs (30 atoms, 120 k-points, spin-polarised): 87 s (bands at 15 k-points) and 93 s (bands at 38 k-points) on 4 vCPUs (Intel Xeon 6975P-C).", "PBEsol+U DFPT Γ-point phonons, permittivity and Born charges with their ground state (30 atoms, 54 k-points, 96-point k-mesh for the field's response in a reduced basis, spin-polarised): 29 min on 16 vCPUs (AMD EPYC).", "Together these used 23 vCPU-hours and 3.6 min of an H100."]}}